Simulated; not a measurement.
{"title": "the dangling bond of (*Si)₂(*SiCl)Si• taking F from NF₃, on Si(100)-(2×1), with one Cl on each dimer atom", "sort": "a dangling bond's halogenation", "process": "chemical etching, by neutral molecules or atoms in a vacuum, with no ions, light or solvent", "equation": "(*Si)₂(*SiCl)Si• + NF₃(g) → (*Si)₂(*SiCl)SiF + NF₂(g)", "notation": "A star marks an atom that is bound to the rest of the solid, a dot a dangling bond, and (g) one molecule or atom in the gas.", "surface": "Si(100)-(2×1), with one Cl on each dimer atom. On the reacting Si atom, Cl was taken off, which leaves a dangling bond.", "molecules": ["NF₃, nitrogen trifluoride"], "series": [{"series": "A dangling bond takes a halogen from a molecule (the surface: Si(100)-(2×1), with one Cl on each dimer atom; the site: 1; the atom's end groups: none; the atom's bonds to the solid: 3)", "what_changes": "the etchant", "here": "NF₃"}, {"series": "A dangling bond takes a halogen from a molecule (the etchant: NF₃; the atom's end groups: none; the atom's bonds to the solid: 3)", "what_changes": "the surface and its site", "here": "Si(100)-(2×1), with one Cl on each dimer atom; site 1; (*Si)₂(*SiCl)Si"}], "method": {"slab": "The slab was cut from the bulk crystal, with 7 atomic layers and an H-capped back. The lowest 2 layers and their H are held. For this record DFT relaxed all but the 32 held atoms of the slab's 79 (Si₅₆H₁₆Cl₇), in a periodic cell of 10.87 by 10.87 Å at 90° (1.18 nm²) that is 27.5 Å high. The cell's sides and the held atoms' places were set beforehand, with our DFT code, another plane-wave PAW code.", "dft": "Plane-wave PAW DFT in VASP 6.6.1, with a cutoff of 500 eV, a 2×2 mesh of k-points shifted from Γ by 0.5 and 0.5 of a step, Gaussian smearing of 0.01 eV and a dipole correction. Each gas is one molecule in a box, at the same cutoff. The PAW datasets are VASP's Cl_h, F_GW_new, H_GW, N_GW_new and Si, whose projectors are applied in real space on slabs. Structures were converged on r²SCAN+rVV10's own forces, to 0.03 eV/Å unless a doubt says otherwise, by our optimiser, in which a learned potential only chooses the next point. Each energy is then a single point from a fresh start, with its total moment held at a whole number. Where a closed shell on a slab had orbitals that polarise easily, or a narrow gap, a start with opposed moments was tried too, and a triplet if that won, if the gap was narrow or, in r²SCAN+rVV10, if one atom had filled and empty levels close together. A molecule with a small gap was tried at other total moments. Other methods began from r²SCAN+rVV10's moments, and on a slab kept an open shell's total. The lowest state is given, and that search can miss a lower one. The values in HSE06-D3(BJ), rev-vdW-DF2 and RPBE are such single points on r²SCAN+rVV10's structures, and not those methods' own minima or saddles. RPBE has no dispersion term, so can put a state that dispersion binds, as it does a large adsorbed molecule, far too high. Short launches in RPBE start each run, seed its spins, and print the charges of r²SCAN+rVV10's orbitals, which they then hold still. Their energies and forces, of which VASP can warn, aren't used. HSE06's exact exchange is on VASP's coarser grid (PRECFOCK = Fast), which by an estimate puts about 1% of such cases off by 0.02 to 0.05 eV, or over 10% of a small value.", "search": "Paths were searched with the potential PET-MAD (PET-MAD-S 1.6, learned from r²SCAN without spin), with D3(BJ) added. From 1 choice of reacting atoms it relaxed 112 poses with the bonds half made, tried to climb from 16 of them to saddles, and drove the bonds from 10 other starts, and found 22 paths, repeats included. 3 of the lowest paths were then tried in DFT. The record gives one that runs downhill from the gas if there is one, and otherwise the lowest, preferring those without side reactions. Each saddle has a negative curvature in DFT, and was followed down on both sides. A lower path, or another reaction altogether, may exist. Any barrier between the gas and the path's start wasn't searched for in DFT. Beside those counts, a second search from 36 new starts, with another learned potential, offered DFT no further path. The lowest product was also sought by a second search, from new starts.", "clusters": "A value “on a cluster” is the slab's in HSE06-D3(BJ), plus the named method's less HSE06-D3(BJ)'s on H9F3NSi4, which is cut from each structure around the reacting atoms, with H on its 9 cut bonds. A gas is its own cluster. Those runs are PySCF's, all-electron and scalar-relativistic (X2C), with density fitting and no counterpoise correction. The functionals are in x2c-TZVPPall with added diffuse functions, and the VV10 and rVV10 terms are evaluated on densities that were converged without them. CCSD(T) is on restricted Hartree–Fock orbitals in x2c-TZVPPall, with a frozen core, and without the empty natural orbitals that MP2 and HSE06 hardly fill. MP2 adds those orbitals and the step to x2c-QZVPPall with diffuse functions, without extrapolating. Whatever the cluster leaves out, such as most of a molecule's binding by dispersion, stays the hybrid's. As a test of the cut, the change from r²SCAN+rVV10 to HSE06-D3(BJ) in the barrier differs by 0.01 eV between cluster and slab, or 11% of that value. In six steps of deposition, ωB97M-V's values on a cluster lay a mean 0.07 eV (6%) from its values on the whole slab in our DFT code, mostly binding more, and 0.19 eV (25%) for one adsorption.", "zero_point_terms": "They are harmonic, from the vibrations of 8 atoms at and around the reacting bonds, with all the others held. DFT's are from central differences of 0.03 Å, which soften the turning of an X–H, so that a free H₂'s or HF's reads up to about 200i cm⁻¹. "}, "known_errors": ["For five abstractions of H from silanes and germane by H or Br atoms in the gas, whose measured activation energies are 0.03 to 0.22 eV, r²SCAN+rVV10 and HSE06-D3(BJ) gave no barrier, and CCSD(T) on r²SCAN+rVV10's paths was 67% too low, so all missed our mark. These checks, and any counts of repeated searches, are from calculations in our DFT code, another code. The quickest 26 of 28 steps that were searched afresh in both codes had the same sort of outcome, though in one a search found only a part of the path. Their r²SCAN+rVV10 barriers and other energies differed by a mean 0.018 eV (under 2%), and by at most 0.05 eV but for two reaction energies (0.13 and 0.28 eV), whose searches probably found different products. The other 2 weren't compared.", "In a random 44 steps with a whole barrier, a harder search from another seed moved that by a mean 0.04 eV (3%), and lowered no highest saddle by over 0.05 eV, but in two it found only a barrier 0.3 or 0.5 eV (5 or 48%) higher. Of eight with a partial or stray path, it lowered one by 1.05 eV (75% of those barriers' mean). Of 11 with no barrier, it gave a saddle in one. ", "Energies are electronic ones, extrapolated to no smearing, with no zero-point, thermal or entropy terms and no spin–orbit coupling. They hold for this slab and coverage, and the slab's size wasn't varied for this case."], "doubts": ["Semilocal DFT spreads an unpaired electron too widely, which usually lowers a radical's barriers, and can remove them."], "reacting_bonds": {"mechanism_searched": "The reacting Si atom takes F from the molecule, whose rest leaves as a radical.", "site_and_mechanism": "directly", "bonds_to_form": ["Si49–F81"], "bonds_to_break": ["F81–N80"]}, "outcome": "One saddle was found on the path.", "values": [{"quantity": "barrier", "definition": "The energy of the saddle less that of the path's start.", "eV": {"r²SCAN+rVV10": 0.12, "CCSD(T) on a cluster": 0.38, "HSE06-D3(BJ)": 0.26, "rev-vdW-DF2": 0.03, "RPBE": 0.08, "ωB97M-V on a cluster": 0.35}, "agreement": "The slab's 3 methods with dispersion span 0.23 eV, or 192% of r²SCAN+rVV10's value.", "zero_point_term_to_add_eV": {"r²SCAN+rVV10": -0.03}}, {"quantity": "saddle's energy from the gas", "definition": "The energy of the saddle less that of the reactants apart. It's negative where the saddle lies below the gas's level.", "eV": {"r²SCAN+rVV10": -0.06, "CCSD(T) on a cluster": 0.25, "HSE06-D3(BJ)": 0.13, "rev-vdW-DF2": -0.13, "RPBE": 0.16, "ωB97M-V on a cluster": 0.23}, "agreement": "The slab's 3 methods with dispersion disagree on the sign, and span 0.26 eV. RPBE, without dispersion, has the opposite sign to r²SCAN+rVV10. CCSD(T) on a cluster has the opposite sign to r²SCAN+rVV10. ωB97M-V on a cluster has the opposite sign to r²SCAN+rVV10.", "zero_point_term_to_add_eV": {"r²SCAN+rVV10": -0.02}}, {"quantity": "reverse barrier", "definition": "The energy of the saddle less that of the path's end.", "eV": {"r²SCAN+rVV10": 3.28, "CCSD(T) on a cluster": 3.63, "HSE06-D3(BJ)": 3.36, "rev-vdW-DF2": 2.94, "RPBE": 3.05, "ωB97M-V on a cluster": 3.59}, "agreement": "The slab's 3 methods with dispersion span 0.42 eV, or 13% of r²SCAN+rVV10's value.", "zero_point_term_to_add_eV": {"r²SCAN+rVV10": 0.0}}, {"quantity": "largest rise", "definition": "Each method's own largest rise from one state to a later one, between the reactants and the products, among the states that it calculated. In r²SCAN+rVV10 it's from the path's end to the products apart.", "eV": {"r²SCAN+rVV10": 0.15, "CCSD(T) on a cluster": 0.38, "HSE06-D3(BJ)": 0.26, "rev-vdW-DF2": 0.12, "RPBE": 0.16, "ωB97M-V on a cluster": 0.35}, "agreement": "The slab's 3 methods with dispersion span 0.14 eV, or 93% of r²SCAN+rVV10's value.", "zero_point_term_to_add_eV": {"r²SCAN+rVV10": -0.01}}, {"quantity": "adsorption energy", "definition": "The energy of the path's start less that of the reactants apart. It's negative where the gas binds, before it reacts. Only places near the reacting sites were searched.", "eV": {"r²SCAN+rVV10": -0.19, "CCSD(T) on a cluster": -0.12, "HSE06-D3(BJ)": -0.13, "rev-vdW-DF2": -0.16, "RPBE": 0.09, "ωB97M-V on a cluster": -0.13}, "agreement": "The slab's 3 methods with dispersion agree on the sign, and span 0.06 eV, or 32% of r²SCAN+rVV10's value. RPBE, without dispersion, has the opposite sign to r²SCAN+rVV10.", "zero_point_term_to_add_eV": {"r²SCAN+rVV10": 0.01}}, {"quantity": "reaction energy", "definition": "The energy of the products apart less that of the reactants apart. It's negative where the step releases energy. The surface after was relaxed from this path's end, and may not be in its lowest form.", "eV": {"r²SCAN+rVV10": -3.19, "CCSD(T) on a cluster": -3.27, "HSE06-D3(BJ)": -3.12, "rev-vdW-DF2": -2.95, "RPBE": -2.94, "ωB97M-V on a cluster": -3.25}, "agreement": "The slab's 3 methods with dispersion agree on the sign, and span 0.24 eV, or 8% of r²SCAN+rVV10's value. RPBE, without dispersion, has the same sign as r²SCAN+rVV10.", "zero_point_term_to_add_eV": {"r²SCAN+rVV10": -0.03}}, {"quantity": "reaction energy before anything leaves", "definition": "The energy of the path's end less that of the reactants apart.", "eV": {"r²SCAN+rVV10": -3.34, "CCSD(T) on a cluster": -3.38, "HSE06-D3(BJ)": -3.23, "rev-vdW-DF2": -3.08, "RPBE": -2.89, "ωB97M-V on a cluster": -3.36}, "agreement": "The slab's 3 methods with dispersion agree on the sign, and span 0.26 eV, or 8% of r²SCAN+rVV10's value. RPBE, without dispersion, has the same sign as r²SCAN+rVV10.", "zero_point_term_to_add_eV": {"r²SCAN+rVV10": -0.02}}, {"quantity": "desorption energy of what leaves", "definition": "The energy of the products apart less that of the path's end. It includes the surface's relaxation afterwards, and no barrier to it was searched for.", "eV": {"r²SCAN+rVV10": 0.15, "CCSD(T) on a cluster": 0.11, "HSE06-D3(BJ)": 0.11, "rev-vdW-DF2": 0.12, "RPBE": -0.05, "ωB97M-V on a cluster": 0.11}, "agreement": "The slab's 3 methods with dispersion agree on the sign, and span 0.04 eV, or 27% of r²SCAN+rVV10's value. RPBE, without dispersion, has the opposite sign to r²SCAN+rVV10.", "zero_point_term_to_add_eV": {"r²SCAN+rVV10": -0.01}}], "rate_constants": {"about": "log₁₀ of rates in s⁻¹ over one saddle at one site, by harmonic transition-state theory. Each takes its method's energies, and r²SCAN+rVV10's quantum vibrations of the atoms that the zero-point terms cover, with those under 50 cm⁻¹ raised to that. The spread is that of the methods with dispersion. It isn't the whole error, since tunnelling, other paths, anharmonic motion and the other atoms' entropy are left out. None is given where a barrier is too low for the theory, or from a molecule that the method binds by under 3kT. They haven't been checked against measurements, and aren't rates of growth or etching.", "tables": [{"of": "From the gas over the saddle. It's for a free site and an ideal gas at 1 Torr, and holds while adsorbed molecules mostly desorb again. None is given where they would mostly fill the site.", "rates": [{"celsius": 25, "log10_per_second": {"r²SCAN+rVV10": 3.2, "CCSD(T) on a cluster": -2.2, "HSE06-D3(BJ)": -0.1, "rev-vdW-DF2": 4.3, "RPBE": -0.7, "ωB97M-V on a cluster": -1.7}, "spread_in_decades": 6.5}, {"celsius": 250, "log10_per_second": {"r²SCAN+rVV10": 3.0, "CCSD(T) on a cluster": 0.0, "HSE06-D3(BJ)": 1.2, "rev-vdW-DF2": 3.7, "RPBE": 0.8, "ωB97M-V on a cluster": 0.2}, "spread_in_decades": 3.7}, {"celsius": 600, "log10_per_second": {"r²SCAN+rVV10": 3.2, "CCSD(T) on a cluster": 1.4, "HSE06-D3(BJ)": 2.1, "rev-vdW-DF2": 3.6, "RPBE": 1.9, "ωB97M-V on a cluster": 1.5}, "spread_in_decades": 2.2}]}, {"of": "From the path's start over the saddle. The molecule can desorb instead, so this doesn't rank gases by how readily they react.", "rates": [{"celsius": 25, "log10_per_second": {"r²SCAN+rVV10": 10.7, "CCSD(T) on a cluster": 6.4, "HSE06-D3(BJ)": 8.4, "rev-vdW-DF2": null, "RPBE": null, "ωB97M-V on a cluster": 6.8}}, {"celsius": 250, "log10_per_second": {"r²SCAN+rVV10": 11.5, "CCSD(T) on a cluster": null, "HSE06-D3(BJ)": null, "rev-vdW-DF2": null, "RPBE": null, "ωB97M-V on a cluster": null}}]}, {"of": "Backwards from the path's end over the saddle. The molecule can desorb instead, so this doesn't rank gases by how readily they react.", "rates": [{"celsius": 25, "log10_per_second": {"r²SCAN+rVV10": -43.7, "CCSD(T) on a cluster": -49.7, "HSE06-D3(BJ)": -45.0, "rev-vdW-DF2": -38.0, "RPBE": null, "ωB97M-V on a cluster": -48.9}, "spread_in_decades": 11.7}, {"celsius": 250, "log10_per_second": {"r²SCAN+rVV10": -20.0, "CCSD(T) on a cluster": null, "HSE06-D3(BJ)": null, "rev-vdW-DF2": null, "RPBE": null, "ωB97M-V on a cluster": null}}]}]}, "notes": ["A separate search over sites and conformers found no product of this equation alone that lies more than 0.05 eV below this path's."], "states": {"about": "All of these are r²SCAN+rVV10's, unless a key names another method. An atom's number is its place in the cell, and a bonded neighbour is any atom within about 1.3 times the sum of the covalent radii, which at a saddle can be a mere contact. Energies count from the surface before the step, with any arriving gas far away. An imaginary wavenumber is from DFT's curvature along a direction that the optimiser's model gave, so its size is roughly a lower limit. An atom's moment is that within its Voronoi cell. A slab's gap and edges are those of the whole thin slab at its k-points, surface states and underside included, so they aren't the material's own. Those points omit Γ, so they can overstate even the slab's gap, and serve only to compare states. Where a molecule has no bound empty level, its LUMO is a state of its box. The dipole is the whole cell's, and is positive where its positive end is on top. Bader's charges are left out where their basins were doubtful, and on a slab with covalent bonds between like atoms, where their signs can mislead. Hirshfeld's are on another scale, and are usually several times smaller. ", "in_order": [{"state": "the surface before the step", "is": "a minimum", "bonded_neighbours_Å": {"Si49": "Si48 2.34, Si41 2.34, Si52 2.40"}, "hirshfeld_charges_e": {"Si49": 0.04}, "moments_muB": {"cell": 1.0, "Si49": 0.67}, "gap_eV": {"r²SCAN+rVV10": 1.12, "HSE06-D3(BJ)": 1.48}, "band_edges_from_the_vacuum_eV": {"r²SCAN+rVV10": {"highest_filled": -6.07, "lowest_empty": -4.94}, "HSE06-D3(BJ)": {"highest_filled": -6.32, "lowest_empty": -4.84}}, "dipole_e_Å": -0.61}, {"state": "the arriving gas", "is": "a molecule of NF₃", "lengths_Å": {"F81–N80": 1.38}, "bonded_neighbours_Å": {"N80": "F83 1.38, F82 1.38, F81 1.38", "F81": "N80 1.38"}, "hirshfeld_charges_e": {"N80": 0.21, "F81": -0.07}, "homo_lumo_gap_eV": {"r²SCAN+rVV10": 8.01, "HSE06-D3(BJ)": 9.67}}, {"state": "the path's start", "is": "a minimum", "energy_eV": -0.19, "lengths_Å": {"Si49–F81": 3.57, "F81–N80": 1.39}, "bonded_neighbours_Å": {"Si49": "Si48 2.34, Si41 2.34, Si52 2.40", "N80": "F83 1.38, F82 1.38, F81 1.39", "F81": "N80 1.39"}, "hirshfeld_charges_e": {"Si49": 0.03, "N80": 0.21, "F81": -0.07}, "moments_muB": {"cell": 1.0, "Si49": 0.64}, "gap_eV": {"r²SCAN+rVV10": 1.1, "HSE06-D3(BJ)": 1.47}, "dipole_e_Å": -0.55}, {"state": "the saddle", "is": "a saddle", "energy_eV": -0.06, "lengths_Å": {"Si49–F81": 2.5, "F81–N80": 1.54}, "angles_deg": {"N80–F81–Si49": 179}, "imaginary_wavenumber_per_cm": 405, "bonded_neighbours_Å": {"Si49": "Si41 2.34, Si48 2.34, Si52 2.39", "N80": "F82 1.36, F83 1.36, F81 1.54", "F81": "N80 1.54"}, "hirshfeld_charges_e": {"Si49": 0.06, "N80": 0.21, "F81": -0.13}, "moments_muB": {"cell": 1.0, "Si49": 0.5, "N80": 0.14}, "gap_eV": {"r²SCAN+rVV10": 0.94, "HSE06-D3(BJ)": 1.27}, "dipole_e_Å": -0.52}, {"state": "the path's end", "is": "a minimum", "energy_eV": -3.34, "lengths_Å": {"Si49–F81": 1.61, "F81–N80": 2.93}, "bonded_neighbours_Å": {"Si49": "F81 1.61, Si41 2.35, Si48 2.35, Si52 2.42", "N80": "F83 1.36, F82 1.36", "F81": "Si49 1.61"}, "hirshfeld_charges_e": {"Si49": 0.18, "N80": 0.12, "F81": -0.19}, "moments_muB": {"cell": 1.0, "N80": 0.79}, "gap_eV": {"r²SCAN+rVV10": 1.5, "HSE06-D3(BJ)": 1.95}, "dipole_e_Å": -0.68}, {"state": "the surface after the step", "is": "a minimum", "lengths_Å": {"Si49–F81": 1.6}, "bonded_neighbours_Å": {"Si49": "F81 1.60, Si48 2.35, Si41 2.35, Si52 2.42", "F81": "Si49 1.60"}, "hirshfeld_charges_e": {"Si49": 0.18, "F81": -0.19}, "gap_eV": {"r²SCAN+rVV10": 1.5, "HSE06-D3(BJ)": 1.95}, "band_edges_from_the_vacuum_eV": {"r²SCAN+rVV10": {"highest_filled": -6.27, "lowest_empty": -4.77}, "HSE06-D3(BJ)": {"highest_filled": -6.61, "lowest_empty": -4.66}}, "dipole_e_Å": -0.68}, {"state": "the leaving gas", "is": "a molecule of NF₂", "bonded_neighbours_Å": {"N80": "F83 1.36, F82 1.36"}, "hirshfeld_charges_e": {"N80": 0.12}, "moments_muB": {"molecule": 1.0, "N80": 0.79}, "homo_lumo_gap_eV": {"r²SCAN+rVV10": 3.43, "HSE06-D3(BJ)": 5.03}}]}, "structures": {"about": "Positions in Å of the reacting groups and the atoms that hold them, with the vacuum along +z. The minima and saddles are r²SCAN+rVV10's. The slab is periodic in its plane, so two bonded atoms may be printed a cell apart.", "the path's start": "Si41 4.14 6.73 13.72; Si48 1.42 4.02 13.72; Si49 3.23 4.93 14.89; Si52 4.92 3.23 14.93; N80 2.53 5.77 19.00; F81 3.55 5.01 18.45; F82 1.44 5.36 18.25; F83 2.78 7.02 18.47", "the saddle": "Si41 4.14 6.73 13.71; Si48 1.42 4.02 13.71; Si49 3.23 4.92 14.87; Si52 4.92 3.23 14.93; N80 2.51 5.71 18.76; F81 2.78 5.43 17.28; F82 1.16 5.53 18.81; F83 2.63 7.07 18.78", "the path's end": "Si41 4.14 6.73 13.71; Si48 1.42 4.01 13.72; Si49 3.22 4.93 14.92; Si52 4.93 3.22 14.93; N80 2.16 5.64 19.26; F81 2.83 5.32 16.43; F82 0.91 5.42 18.78; F83 2.42 6.92 18.87"}, "run_times": ["search for the step's paths with the learned potential PET-MAD and D3(BJ) (83 atoms): 1,370 s on 16 vCPUs (AMD EPYC).", "starts for a second search with the learned potential PET-MAD and D3(BJ) (83 atoms): 239 s on 8 vCPUs (AMD EPYC).", "searches for saddles and their ends with a learned potential, and not DFT (83 atoms): 42 s on one shared H100.", "search for the lowest product with the learned potential PET-MAD and D3(BJ) (83 atoms): 118 s on 16 vCPUs (AMD EPYC).", "first guesses at the step's saddles with the learned potential PET-MAD and D3(BJ) (83 atoms): 247 s on 16 vCPUs (AMD EPYC).", "relaxations with a learned potential, and not DFT (80 atoms): 4 s on one shared H100.", "checks of the proposed structures with the learned potential PET-MAD and D3(BJ) (83 atoms): 31 s on 8 vCPUs (AMD EPYC).", "single points of a molecule or a capped cluster in HSE06-D3(BJ), ωB97M-V, r²SCAN+rVV10, in a triple-zeta basis, in PySCF, 7 runs (3 to 17 atoms): 16 to 318 s each on 8 vCPUs (AMD EPYC, Intel Xeon).", "CCSD(T) of a molecule or a capped cluster in a triple-zeta basis, with MP2 in a quadruple-zeta one, in PySCF, 4 runs (13 to 17 atoms): 127 to 4,423 s each on 16 vCPUs (AMD EPYC).", "CCSD(T) of a molecule or a capped cluster in a triple-zeta basis, with MP2 in a quadruple-zeta one, in PySCF, 3 runs (3 to 14 atoms): 25 to 74 s each on 8 vCPUs (AMD EPYC, Intel Xeon)."]}